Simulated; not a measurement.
{"formula": "CaCu2P2", "space_group": "I4/mmm", "property": "Seebeck coefficient against doping and temperature", "of": {"carriers": "electrons"}, "method": {"name": "Boltzmann equation at a constant relaxation time, on r²SCAN's bands with spin–orbit coupling", "program": "The DFT code and BoltzTraP2 26.3.1", "known_error": "In our tests on six undoped semimetals at 300 K, it had the wrong sign in four, and missed the measured coefficients by 9 to 177 μV/K. In later tests with the DFT code on ScAs and WSi₂, whose bands overlap by over 1 eV, it had the right signs, and missed their small coefficients by up to 7 μV/K. Our only test on a doped crystal whose bands overlap by over 0.1 eV in r²SCAN was Cu₃SbSe₄, which is really a semiconductor, and there it missed measured coefficients by up to 340 μV/K."}, "notes": ["Each mass is that of one parabolic band with as many electrons and the same conductivity or Seebeck coefficient. Those are of the electrons alone, and count the undoped crystal's own among them.", "The values without an axis are for grains of all orientations side by side.", "While one sign of carrier conducts, the coefficient depends on how the relaxation time changes with energy, and not on its length. The second set of values has scattering in proportion to the density of states, which in doped crystals missed measurements by more, nearly always falling short, and sometimes had the wrong sign. Among undoped semimetals it had the measured sign in CoSi, NbP, NbAs, TaAs and ScAs, but on r²SCAN's bands not in Fe₂VAl.", "Doping only moves the Fermi level in the static crystal's bands, which is crude at 10²¹ per cm³. Phonon drag and polarons are left out, and whether the crystal can be so doped or so heated isn't calculated."], "caution": "Some of these results are doubtful; see the notes after them.", "structure": {"cell": {"a": 4.002, "c": 9.691}, "sites": [["Ca", "2a", 0, 0, 0], ["Cu", "4d", 0, 0.5, 0.25], ["P", "4e", 0, 0, 0.3812]], "relaxed_in": "r²SCAN", "starting_structure": "a calculated one from the Materials Project"}, "values": {"net_doping_per_cm3": [1e+18, 1e+19, 1e+20, 1e+21], "seebeck_coefficient_microvolt_per_K": {"300 K": [-10, -10, -11, -17], "600 K": [-19, -19, -20, -31], "900 K": [-25, -25, -26, -38]}, "seebeck_coefficient_with_scattering_by_density_of_states_microvolt_per_K": {"300 K": [19, 19, 19, 20], "600 K": [30, 30, 30, 22], "900 K": [37, 37, 36, 24]}, "seebeck_coefficient_by_axis_microvolt_per_K": {"a": {"300 K": [-8, -8, -8, -8], "600 K": [-9, -10, -10, -14], "900 K": [-9, -9, -10, -16]}, "c": {"300 K": [-13, -14, -15, -32], "600 K": [-36, -36, -38, -56], "900 K": [-51, -51, -53, -69]}}, "conductivity_over_relaxation_time_1e18_per_ohm_m_s": {"300 K": [170, 170, 170, 180], "600 K": [170, 170, 170, 190], "900 K": [180, 180, 180, 200]}, "conductivity_over_relaxation_time_by_axis_1e18_per_ohm_m_s": {"a": {"300 K": [160, 160, 160, 170], "600 K": [160, 160, 160, 170], "900 K": [170, 170, 170, 180]}, "c": {"300 K": [170, 170, 170, 200], "600 K": [190, 190, 190, 220], "900 K": [210, 210, 210, 250]}}, "undoped_seebeck_coefficient_microvolt_per_K": {"300 K": -10, "600 K": -19, "900 K": -25}, "undoped_seebeck_coefficient_with_scattering_by_density_of_states_microvolt_per_K": {"300 K": 19, "600 K": 30, "900 K": 37}, "undoped_seebeck_coefficient_by_axis_microvolt_per_K": {"a": {"300 K": -8, "600 K": -9, "900 K": -9}, "c": {"300 K": -13, "600 K": -36, "900 K": -51}}, "undoped_conductivity_over_relaxation_time_1e18_per_ohm_m_s": {"300 K": 170, "600 K": 170, "900 K": 180}, "undoped_conductivity_over_relaxation_time_by_axis_1e18_per_ohm_m_s": {"a": {"300 K": 160, "600 K": 160, "900 K": 170}, "c": {"300 K": 170, "600 K": 190, "900 K": 210}}, "undoped_carriers_of_each_sign_per_cm3": {"300 K": 1.4e+21, "600 K": 1.4e+21, "900 K": 1.6e+21}, "fermi_level_above_the_conduction_band_bottom_eV": {"300 K": [0.29, 0.3, 0.3, 0.35], "600 K": [0.28, 0.28, 0.29, 0.34], "900 K": [0.27, 0.27, 0.27, 0.32]}, "conductivity_mass_in_electron_masses": {"300 K": [0.62, 0.62, 0.63, 0.65], "600 K": [0.62, 0.62, 0.62, 0.63], "900 K": [0.62, 0.62, 0.62, 0.62]}, "seebeck_mass_in_electron_masses": {"300 K": [1.9, 2.0, 2.0, 2.9], "600 K": [2.4, 2.4, 2.4, 2.9], "900 K": [2.6, 2.6, 2.6, 2.8]}, "highest_power_factor_over_relaxation_time_1e10_W_per_m_K2_s": {"300 K": 5.1, "600 K": 18, "900 K": 29}, "doping_at_that_power_factor_per_cm3": {"300 K": 1e+21, "600 K": 1e+21, "900 K": 1e+21}, "seebeck_coefficient_at_that_power_factor_microvolt_per_K": {"300 K": -17, "600 K": -31, "900 K": -38}, "overlap_of_these_bands_eV": 0.79}, "ground_state": {"method": "r²SCAN", "program": "dft", "energy_above_hull_meV_per_atom": 20, "magnetic_order": "none"}, "notes_on_the_results": {"notes": ["The undoped crystal's own electrons and holes change the coefficient by 10 μV/K or more up to 10²¹ per cm³ at 300 K, up to 10²¹ at 600 K and up to 10²¹ at 900 K, and the second set's often at heavier doping and lower temperature too. Those values hang on the overlap, and on giving electrons and holes the same relaxation time. r²SCAN can close a real gap.", "The bands have an overlap of 0.79 eV, against an overlap of 0.81 eV without spin–orbit coupling. A narrow gap or an overlap can change much with the method, and these results with it.", "Within 0.3 eV of their bottom, the conduction bands have minima at a point near k = (0, 0, 0.5) (2 valleys) and at the zone-boundary point k = (0.5, 0.5, 0.5) (2 valleys, 0.03 eV higher). Here k is in the reciprocal axes of the conventional cell. Valleys with a barrier of under 15 meV between them count as one.", "BoltzTraP2 interpolated the bands from 820 k-points that symmetry leaves distinct, and misses further points in and around the overlap by about 2 meV.", "If the real crystal has a gap, even HSE06 may leave it too narrow or closed, since the structure was relaxed without one, which can move the bonds that set it.", "The undoped values hang on the overlap, and the coefficient above all on the assumption that electrons and holes have the same relaxation time. At 300, 600 and 900 K the two sets disagree even in its sign, so the bands alone don't settle it.", "The highest power factor is sought among the dopings of 10¹⁷ to 10²¹ per cm³ that give the coefficient the carriers' own sign, and leave the Fermi level within 0.5 eV of the overlap. At 300, 600 and 900 K it is still rising at one of those limits. At 300, 600 and 900 K its coefficient is under 100 μV/K in size, so the carriers' own conduction of heat would leave a poor thermoelectric."]}, "run_times": {"this_property": ["r²SCAN+SOC single point with band energies, 4 runs (5 atoms, 600 k-points): from 16 s (bands at 60 k-points) to 20 s (bands at 282 k-points) on 16 vCPUs (AMD EPYC), summing to 69 s.", "BoltzTraP2, band interpolation and Boltzmann transport (5 atoms, 5 bands, 820 irreducible k-points): 48 s on 4 vCPUs (AMD EPYC).", "BoltzTraP2, band interpolation and search for valleys (5 atoms, 5 bands, 820 irreducible k-points): 42 s on 4 vCPUs (AMD EPYC).", "Together these used 24 vCPU-minutes."]}}